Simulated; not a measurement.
{"formula": "Ho3Cu4Sn4", "space_group": "Immm", "property": "electric field gradients and quadrupole couplings", "method": {"name": "r²SCAN", "program": "our DFT code", "known_error": "In our tests on 74 crystals, 83 quadrupole couplings of various elements lay typically 10% from the measured ones, and within 25% four times in five, though small ones can be far off."}, "notes": ["The gradients are for atoms at rest. Vzz is the tensor's principal value of largest size. A coupling is the size of eQVzz/h, for the isotope's tabulated quadrupole moment Q (Stone, IAEA, INDC(NDS)-0833, 2021). A site's number counts its element's sites in the structure's order.", "Spin–orbit coupling is left out, which can move the gradients at and beside Sn. In our tests it moved some heavy elements' by next to nothing, and Bi's in Bi₂Se₃ by over half.", "In our tests on five metals of lanthanides with 4f in the core, each relaxed in both codes, our DFT code's and VASP's gradients at atoms other than the lanthanide and Pt differed by up to a quarter, and small ones and their asymmetries by more.", "Any hyperfine field from the 4f moments of Ho is left out.", "The remaining notes are on the crystal's structure and ground state.", "Ho is calculated as trivalent, with its 4f electrons held in the core, so their moment and levels are left out. Its PAW file is pslibrary's, regenerated with an added f projector that was set by agreement with VASP.", "r²SCAN puts grey tin, the reference for Sn, about 0.1 eV per atom too far below white tin, the metal (against the real difference in Mehl et al., arXiv:2010.07168). So a metal's formation energy can be about 0.1 eV too high for each Sn atom, as our fit to measured intermetallics also finds, with a wide scatter. That changes its energy above the hull only where elemental Sn is a competing phase.", "The ground state's values with spin–orbit coupling are our DFT code's without it, plus the changes that VASP finds in r²SCAN, since our DFT code can't add it with our PAW files that hold 4f electrons in the core."], "caution": "Some of these results are doubtful; see the notes after them.", "values": {"sites": {"Ho1": {"Vzz_1e21_V_per_m2": null}, "Ho2": {"Vzz_1e21_V_per_m2": null}, "Cu": {"Vzz_1e21_V_per_m2": -1.83, "asymmetry": 0.7, "Vzz_axis": "at 15° to its shortest bond (to Cu)", "isotope": "63Cu", "quadrupole_coupling_size_MHz": 9.74, "highest_NQR_line_MHz": 5.26}, "Sn1": {"Vzz_1e21_V_per_m2": 10.7, "asymmetry": 0.43}, "Sn2": {"Vzz_1e21_V_per_m2": 10.9, "asymmetry": 0.56}}}, "structure": {"cell": {"a": 4.425, "b": 6.903, "c": 14.577}, "sites": [["Ho", "2a", 0, 0, 0], ["Ho", "4j", 0.5, 0, 0.3684], ["Cu", "8l", 0, 0.3125, 0.3291], ["Sn", "4h", 0, 0.2029, 0.5], ["Sn", "4i", 0, 0, 0.2163]], "relaxed_in": "r²SCAN", "starting_structure": "a calculated one from the Materials Project"}, "ground_state": {"method": "r²SCAN", "program": "our DFT code", "energy_above_hull_meV_per_atom": 10, "magnetic_order_without_4f_moments": "none"}, "notes_on_the_results": {"notes": ["In 10²¹ V/m², Vzz comes out as −7.21 (asymmetry 0.31) at Ho1 and +4.89 (asymmetry 0.44) at Ho2. That isn't given as a value, since the 4f electrons are frozen as a round shell, which leaves out their own gradient.", "By Löwdin's projections, Cu's d orbitals hold 9.75 electrons, and dxy + dx²−y² − (dxz + dyz)/2 − dz² is +0.01, with z along the axis of Vzz. These counts move charge from anions to cations, so they compare only between sites with like neighbours, and to about 0.03 electron. A positive imbalance makes Vzz more positive, but uneven p orbitals, which aren't counted, often outweigh it.", "At Sn1 and Sn2, a coarser mesh of k-points may change the gradient by up to a quarter, or by 0.04 × 10²¹ V/m² where it is small."]}, "run_times": {"this_property": ["Our DFT code, r²SCAN single point with electric field gradients (11 atoms, 960 k-points): 21 s on 16 vCPUs (AMD EPYC).", "Our DFT code, r²SCAN single point with electric field gradients (11 atoms, 432 k-points): 33 s on 4 vCPUs (AMD EPYC).", "Our DFT code, r²SCAN single point (11 atoms, 432 k-points): 45 s on 4 vCPUs (AMD EPYC).", "Together these used 11 vCPU-minutes."]}}